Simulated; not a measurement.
{"property": "core-level binding energies and their shifts (XPS)", "surface": "bare Ir(111)", "species": "Cl (chlorine atom), adsorbed whole. It is bonded to 3 Ir of the surface, in a hollow with no atom of the next layer beneath it.", "structure_from": "r²SCAN+rVV10 in our DFT code relaxed it, after a search with a learned potential. It's the lowest structure found in which the adsorbate stays whole, and its reactions, which may lead lower, weren't searched for. In that functional it lies at -3.26 eV from the clean slab and the free adsorbate.", "series": ["Core levels after adsorption of single atoms on bare Ir(111), changing the element", "Core levels after adsorption of Cl on the close-packed faces of bare metals, changing the metal"], "slab": "The slab was cut from the bulk crystal, with 4 atomic layers. The lowest 2 are held at the bulk's places. Here its cell has 64 Ir and Cl in all, on 1.02 nm², which makes 0.98 of the added species per nm².", "definition": "A binding energy is the energy that takes one electron out of that atom's core shell, with the other electrons relaxed and the nuclei held, as in the main line of an X-ray photoelectron spectrum (XPS). It counts from the Fermi level. For a shift from a gas, the clean face's work function is added. A shift is this line less the other, so that a positive one is a higher binding energy. Its initial-state part is the change in the depth of the shell's Kohn–Sham level without a hole, and its final-state part is the rest, which is negative where the hole is better screened. Satellites, multiplets and vibrations are left out.", "method": "Plane-wave PAW DFT in VASP 6.6.1, in r²SCAN, RPBE and PBEsol, all on that one structure, with a cutoff of 450 eV, real-space projectors, Gaussian smearing of 0.15 eV, a shifted 3×3 mesh, and the Coulomb kernel cut off across the vacuum. The PAW files are Ir and Cl_GW. Each energy is the difference of two self-consistent total energies, with and without the hole (ΔSCF). The hole is spherical and has no spin, and the rest of the core is frozen. The runs have no spin. The electron goes to the Fermi level. Our own classical correction, for a charge and its mirror image with the calculated dipole, takes out the repulsion of the hole's periodic images. Charges are Bader's, from critic2, and count the hole's own. They're only a rough guide to a shift, since a hole makes its atom's basin swell, and the border between two atoms of one element moves easily. So a species' gain of Bader electrons overstates what the hole draws from the slab, most of all where its atom is bonded to the surface. A bond here is a distance within about 0.4 Å of the sum of two covalent radii.", "scale": "The calculation gives only differences, so each functional is made to match one measured line of each element, which no shift depends on: Cl 2p3/2 at 207.39 eV in HCl gas (as given by Beach, 1985); Ir 4f7/2 at 60.8 eV from the Fermi level in iridium (as given by the X-Ray Data Booklet).", "known_errors": "Our lab check was on faces of metals, clean and with atoms or small molecules. r²SCAN missed 19 measured shifts of the substrate's own top atoms by 0.07 eV on average, or 20% of their mean size (RPBE by 0.06 eV and PBEsol by 0.06 eV), and by 0.1 at most, and had the right sign in 15 of the 15 of 0.2 eV or more. It missed 34 binding energies by 0.20 eV on average, or 0.05% (RPBE by 0.26 eV and PBEsol by 0.27 eV), and by 0.7 at most. In a change of those from one species or surface to another it missed by 0.29 eV, or 23% of the changes' mean size. That met our own marks. On the molecules by which we chose the PAW files, r²SCAN's shifts differed on average from those of all-electron PySCF, whose whole core relaxes, by 0.09 eV for Cl (3%; 7 molecules; 0.03 eV in the final-state part alone). No all-electron calculation has tested the frozen core of Ir. In tests on Al, Cu or Ru, a line moved by 0.02 eV on average and 0.07 at most with the holes twice as far apart, at the same coverage (6 holes, in PBEsol); by 0.01 eV on average and 0.02 at most with a finer k-mesh (6 holes, in PBEsol); by 0.04 eV on average and 0.14 at most with a cutoff of 600 eV and exact projectors (6 holes, in r²SCAN). At the top of a tall species the holes' distance moved one by 0.11 eV. No thicker slab of a metal was tested. No shift of a surface species from a free molecule was checked against measurements, and such a one also has the error of the face's vacuum level. The lines are for this coverage, and include the field of the species in the other cells. In three PBEsol tests outside metals, a quarter of the coverage moved a line by 0.14 to 0.37 eV, or 14 to 27% of the species' change to the vacuum level. A line also depends on its structure: bonds 0.02 Å shorter moved one molecule's Hf 4f by 0.22 eV.", "substrate": {"about": "Its own lines are of a hole in a supercell of 64 atoms of the bulk crystal, at the slab's calculated lattice. The scales' crystals have lattices of their own, so even a pure metal's line can differ a little from the one that sets its scale.", "binding_energy_eV": {"Ir 4f7/2": {"r²SCAN": 60.81, "RPBE": 60.81, "PBEsol": 60.81}}, "clean_face's_work_function_eV": {"r²SCAN": 5.56, "RPBE": 5.35, "PBEsol": 5.64}, "work_function_with_the_species_in_r²SCAN_eV": 5.37}, "lines": [{"line": "Cl 2p3/2", "atom": "Cl1", "which_is": "Cl, bonded to 3 Ir of the surface", "atoms_like_it_with_itself": 1, "bond_lengths_ang": {"surface Ir": [2.47, 2.48, 2.48]}, "height_over_the_clean_face's_outermost_heavy_atom_ang": 1.9, "binding_energy_eV": {"r²SCAN": 198.83, "RPBE": 198.92, "PBEsol": 198.96}, "shifts": [{"from": "free HCl's Cl bonded to H", "eV": {"r²SCAN": -3.0, "RPBE": -3.12, "PBEsol": -2.78}, "initial-state_part_in_r²SCAN_eV": 1.81, "final-state_part_in_r²SCAN_eV": -4.81}], "in_r²SCAN": {"bader_charge_without_and_with_the_hole_e": [-0.35, 0.01], "species'_gain_of_bader_electrons_with_the_hole": 0.64, "correction_for_the_hole's_images_already_included_eV": -0.01}}, {"line": "Ir 4f7/2", "atom": "Ir2", "which_is": "surface Ir bonded to 9 Ir, and to Cl of the species", "atoms_like_it_with_itself": 3, "bond_lengths_ang": {"Ir": "2.63 to 2.80", "species Cl": [2.48]}, "height_over_the_clean_face's_outermost_heavy_atom_ang": 0.0, "binding_energy_eV": {"r²SCAN": 60.45, "RPBE": 60.45, "PBEsol": 60.47}, "shifts": [{"from": "the substrate's own line", "eV": {"r²SCAN": -0.36, "RPBE": -0.36, "PBEsol": -0.34}, "initial-state_part_in_r²SCAN_eV": -0.35, "final-state_part_in_r²SCAN_eV": -0.01}], "in_r²SCAN": {"bader_charge_without_and_with_the_hole_e": [0.04, -0.11], "correction_for_the_hole's_images_already_included_eV": 0.0}}], "agreement_of_the_functionals": {"shifts_whose_sign_they_agree_on": 2, "shifts_whose_sign_they_disagree_on": 0, "their_mean_span": "0.18 eV, or 11% of the shifts' mean size"}, "clean_face's_top_atoms'_binding_energies_in_r²SCAN_eV": ["Ir bonded to 9 Ir, 0.0 Å deep: 60.34", "Ir bonded to 12 Ir, 2.2 Å deep: 60.96"], "structure": {"about": "In Å, with z along the outward normal. The atoms with lines are numbered, and the rest of the species and the slab's nearest atoms follow.", "cell_ang": [[10.844, 0.0, 0.0], [-5.422, 9.391, 0.0], [0.0, 0.0, 19.0]], "atoms": ["Cl1 0.00 0.00 0.00", "Ir2 -1.40 0.81 -1.87", "Ir 0.00 -1.61 -1.88", "Ir 1.40 0.81 -1.88", "Ir -2.69 1.55 -4.04", "Ir -2.72 3.14 -1.90", "Ir -4.08 0.79 -1.90", "Ir -1.35 -0.78 -4.07", "Ir 0.00 1.56 -4.07", "Ir 0.00 3.17 -1.91", "Ir -2.74 -1.58 -1.91"]}, "run_times": ["the ground state of a slab in VASP, in PBEsol and then RPBE and then r²SCAN (65 atoms): 1,575 s on 16 vCPUs (AMD EPYC).", "a core hole of a slab in VASP, in PBEsol and then RPBE and then r²SCAN, 2 runs (65 atoms): 1,301 to 1,852 s each on 16 vCPUs (AMD EPYC)."]}